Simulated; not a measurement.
{"formula": "AuSn4As2", "space_group": "P-1", "property": "electric field gradients and quadrupole couplings", "method": {"name": "r²SCAN+rVV10", "program": "dft", "known_error": "These runs use's own PAW data, which differ from the ground state's."}, "notes": ["The gradients are for atoms at rest. Vzz is the tensor's principal value of largest size. A coupling is the size of eQVzz/h, for the isotope's tabulated quadrupole moment Q (Stone, IAEA, INDC(NDS)-0833, 2021). A site's number counts its element's sites in the structure's order.", "Spin–orbit coupling is left out, which can move the gradients at and beside Au and Sn. In our tests it moved some heavy elements' by next to nothing, and Bi's in Bi₂Se₃ by over half."], "caution": "Some of these results are doubtful; see the notes after them.", "structure": {"cell": {"a": 4.255, "b": 6.599, "c": 6.951, "alpha": 102.98, "beta": 99.07, "gamma": 106.59}, "sites": [["Au", "1a", 0, 0, 0], ["Sn", "2i", 0.1568, 0.2034, 0.4165], ["Sn", "2i", 0.3805, 0.7058, 0.9971], ["As", "2i", 0.1916, 0.6072, 0.3331]], "relaxed_in": "r²SCAN+rVV10", "starting_structure": "a calculated one from the Alexandria database"}, "values": {"sites": {"Au": {"Vzz_1e21_V_per_m2": 5.62, "asymmetry": 0.83, "Vzz_axis": "at 53° to its shortest bond (to Sn)", "isotope": "197Au", "quadrupole_coupling_size_MHz": 74.4, "highest_NQR_line_MHz": 41.2}, "Sn1": {"Vzz_1e21_V_per_m2": -6.75, "asymmetry": 0.56}, "Sn2": {"Vzz_1e21_V_per_m2": 11.9, "asymmetry": 0.6}, "As": {"Vzz_1e21_V_per_m2": -4.15, "asymmetry": 0.8, "isotope": "75As", "quadrupole_coupling_size_MHz": 31.2, "highest_NQR_line_MHz": 17.2}}}, "ground_state": {"method": "r²SCAN+rVV10", "program": "dft", "energy_above_hull_meV_per_atom": 102, "magnetic_order": "none"}, "notes_on_the_results": {"notes": ["By Löwdin's projections in the DFT code, Au's d orbitals hold 9.60 electrons, and dxy + dx²−y² − (dxz + dyz)/2 − dz² is −0.03, with z along the axis of Vzz. These counts move charge from anions to cations, so they compare only between sites with like neighbours, and to about 0.03 electron. A positive imbalance makes Vzz more positive, but uneven p orbitals, which aren't counted, often outweigh it.", "The gradient at Au is less sure than the known error says. Those of linear gold(I) were 11 to 38% too small, and those of square-planar gold(III) up to 1.9 mm/s off, most of all where the measured one is near zero.", "At Sn1, Sn2 and As, a coarser mesh of k-points may change the gradient by up to a quarter, or by 0.04 × 10²¹ V/m² where it is small.", "Where the asymmetry is near 1, Vzz's sign and axis say little."]}, "run_times": {"this_property": ["r²SCAN+rVV10 single point with electric field gradients (7 atoms, 2,470 k-points): 3.5 min on 16 vCPUs (Intel Xeon).", "r²SCAN+rVV10 single point with electric field gradients on a coarser k-mesh as a check (7 atoms, 1,200 k-points): 73 s on 16 vCPUs (Intel Xeon).", "r²SCAN+rVV10 single point (7 atoms, 576 k-points): 24 s on 16 vCPUs (AMD EPYC).", "Together these used 82 vCPU-minutes."]}}